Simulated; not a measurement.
{"formula": "Bi2MgRhO6", "space_group": "P2_1/c", "property": "electronic permittivity and Born charges", "method": {"name": "HSE06 perturbation theory, with the ions held, on the structure from r²SCAN, in its magnetic order", "program": "dft", "known_error": "In our tests of HSE06 on 15 magnetic insulators, beside four in which it gave no value or didn't finish, the electronic permittivity was typically 6% from the measured one, and no crystal's mean error was much over 10%, except in two compounds of Eu, whose values were 20 and 51% too high, but no tested crystal had a moment on a 4d or 5d metal."}, "notes": ["HSE06, or a U, can also open a gap in a crystal that is really a metal, and an insulator's response then doesn't apply to it.", "The indices and the reflectance, at normal incidence, hold well below the gap and above the vibrations, and the polarisability is by Clausius and Mossotti's relation. A single permittivity is a mean over directions, and the single index and the reflectance follow from the mean electronic permittivity. The principal indices are listed lowest first, and the birefringence is their spread.", "Tensors have x along a and y in the plane of a and b, and a Born tensor is that of the atom at its site's listed position, with a row for each direction of the field. An element's sites are numbered in the structure's order.", "The structure's stability wasn't tested in HSE06.", "The remaining notes are on the crystal's structure and ground state.", "Without a U, r²SCAN can turn an insulating oxide or halide with moments into a metal.", "The magnetic orders were compared without spin–orbit coupling, which is strong on Rh, and can change which is lowest.", "r²SCAN can give a metal moments that are too large, or that the real one lacks, and can choose the wrong order."], "caution": "Some of these results are doubtful; see the notes after them.", "structure": {"cell": {"a": 5.443, "b": 5.738, "c": 9.454, "beta": 124.16}, "sites": [["Bi", "4e", 0.2392, 0.0623, 0.7329], ["Mg", "2a", 0, 0, 0], ["Rh", "2d", 0.5, 0, 0.5], ["O", "4e", 0.1548, 0.0378, 0.2555], ["O", "4e", 0.2117, 0.6815, 0.0295], ["O", "4e", 0.3609, 0.2177, 0.059]], "relaxed_in": "r²SCAN", "starting_structure": "a calculated one from the Alexandria database"}, "values": {"electronic_permittivity": 9.56, "refractive_index": 3.09, "principal_refractive_indices": [2.801, 3.199, 3.255], "birefringence": 0.454, "reflectance_below_the_gap": 0.261, "electronic_polarisability_Å3_per_formula_unit": 21.6, "electronic_permittivity_tensor": [[8.06, 0, -0.68], [0, 10.6, 0], [-0.68, 0, 10.0]], "born_charges_e": [{"site": "Bi", "mean": 5.01, "tensor": [[5.22, -0.11, -0.65], [-0.68, 4.55, -0.11], [-0.18, -0.06, 5.26]]}, {"site": "Mg", "mean": 2.84, "tensor": [[2.53, 0.06, 0.24], [0.79, 3.43, 0.76], [-0.45, -0.25, 2.56]]}, {"site": "Rh", "mean": 4.63, "tensor": [[4.41, -1.04, 0.14], [-1.57, 4.89, 0.36], [-0.75, 1.88, 4.6]]}, {"site": "O1", "mean": -2.76, "tensor": [[-2.78, -0.49, -0.53], [-0.53, -2.86, 0.19], [-0.4, 0.31, -2.64]]}, {"site": "O2", "mean": -2.81, "tensor": [[-3.07, 0.04, 0.17], [-0.45, -2.16, -0.72], [0.12, 0.21, -3.19]]}, {"site": "O3", "mean": -3.18, "tensor": [[-2.84, -0.07, 0.81], [-0.34, -3.7, 0.3], [1.06, 0.76, -3.01]]}]}, "ground_state": {"method": "r²SCAN", "program": "dft", "energy_above_hull_meV_per_atom": 40, "magnetic_order": "ferromagnetic"}, "notes_on_the_results": {"notes": ["Those differ slightly, which adds to the error of any difference between the runs, and can by itself fail a check.", "The field's first k-mesh was too coarse, so HSE06's response is from a finer one.", "The crystal has no gap in r²SCAN, and a separate run found one of 0.58 eV in HSE06. Spin–orbit coupling, which is left out, may narrow or close this gap. In our tests on 266 insulators with bismuth, it took 0.45 eV off the gap in the median, and up to 1.7.", "Where the gap without exact exchange is narrow or closed, as it is here, HSE06's electronic permittivity can be far off. In our test on PbS, as HSE06 relaxed it, it was 24% too low."]}, "run_times": {"this_property": ["HSE06 single point (20 atoms, 36 k-points, spin-polarised): 75 s on 16 vCPUs (Intel Xeon).", "HSE06 DFPT permittivity and Born charges with their ground state (20 atoms, 36 k-points, spin-polarised): 67 min on 32 vCPUs (Intel Xeon).", "PBEsol+U single point, 3 runs (20 atoms, spin-polarised): from 19 s to 23 s (both of those: 24 k-points, light settings) on 4 vCPUs (Intel Xeon), summing to 65 s.", "PBEsol+U single point (20 atoms, 378 k-points, spin-polarised): 42 s on 16 vCPUs (Intel Xeon).", "PBEsol+U search for the lowest filling of the orbitals (20 atoms, 12 k-points, spin-polarised, light settings): 59 s on 4 vCPUs (Intel Xeon).", "PBEsol+U single point with band energies, 2 runs (20 atoms, 378 k-points, spin-polarised): 27 s (bands at 25 k-points) and 64 s (bands at 272 k-points) on 16 vCPUs.", "HSE06 DFPT permittivity and Born charges with their ground state (20 atoms, 140 k-points, further k-points of its own for the field's response, spin-polarised): 64 min on 32 vCPUs (Intel Xeon).", "Together these used 71 vCPU-hours."]}}